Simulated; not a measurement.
{"formula": "Cu3O3F", "space_group": "P-1", "property": "Bader charges", "method": {"name": "r²SCAN, with Bader's analysis of the density", "program": "our DFT code", "known_error": "In our tests on over 100 crystals, our DFT code's and VASP's mean charges of an element differed by 0.01 e in the median, and by about 0.3 e at most, in perchlorates, where our DFT code's match a calculation with all the electrons."}, "notes": ["Sites are numbered by element in the order of the structure's list, and are given only where an element's atoms differ by 0.05 e or more.", "A Bader charge is not an oxidation state: in a salt it's usually smaller, and in an alloy it also counts how the atoms share the space.", "Our own script averages the atoms' charges, and gives any maximum of the density on a bond between two like atoms of a non-metal or metalloid to those atoms.", "The remaining notes are on the crystal's structure and ground state.", "A non-collinear magnetic order, of which none was calculated, may be lower.", "r²SCAN can choose the wrong magnetic order, or give one to a crystal that really has none."], "caution": "The crystal's structure or ground state is in some doubt; see the notes after the results.", "values": {"mean_charges_e": {"Cu": 1.21, "O": -0.97, "F": -0.71}, "charges_of_unlike_sites_e": {"Cu1": 1.17, "Cu2": 1.27, "Cu3": 1.19, "O1": -1.02, "O2": -0.94, "O3": -0.96}, "mean_basin_volumes_Å3": {"Cu": 9.6, "O": 11.2, "F": 10.9}}, "structure": {"cell": {"a": 5.218, "b": 5.339, "c": 5.957, "alpha": 65.58, "beta": 76, "gamma": 87.61}, "sites": [["Cu", "2i", 0.0577, 0.2408, 0.0027], ["Cu", "2i", 0.1381, 0.7401, 0.4805], ["Cu", "2i", 0.4358, 0.3416, 0.2694], ["O", "2i", 0.1115, 0.5561, 0.2702], ["O", "2i", 0.2759, 0.068, 0.2206], ["O", "2i", 0.2347, 0.8299, 0.7179], ["F", "2i", 0.3808, 0.3499, 0.7297]], "relaxed_in": "r²SCAN", "starting_structure": "a calculated one from the Alexandria database"}, "ground_state": {"method": "r²SCAN", "program": "our DFT code", "energy_above_hull_meV_per_atom": 108, "magnetic_order": "antiferromagnetic"}, "notes_on_the_results": {"notes": ["The remaining notes are on the crystal's structure and ground state.", "Without a U, the gap in r²SCAN of a compound with moments on an open d shell can be several times too narrow."]}, "run_times": {"this_property": ["Our DFT code, r²SCAN single point with Bader charges (28 atoms, 384 k-points, spin-polarised): 4.2 min on 16 vCPUs (AMD EPYC)."]}}